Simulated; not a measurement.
{"formula": "RbSrCdCl5", "space_group": "C2/c", "property": "refractive index and optical absorption", "method": {"name": "r²SCAN+rVV10 by independent particles, moved to HSE06's gap, without excitons, local fields, phonons or spin–orbit coupling", "program": "dft", "known_error": "In our tests on 54 crystals with direct gaps over 1.2 eV, it missed the refractive index measured below the gap by 3% on average, while Abbe numbers were about a quarter too high, and absorption near the edge was often only half the measured."}, "notes": ["The onsets rest on HSE06's gap, which is too narrow in such halides, and leave out excitons, which lower a real edge and so take back part of that error. In our tests on five, that gap lay from 1.5 eV under the measured edge of absorption to 0.3 above it.", "The remaining notes are on the crystal's structure and ground state.", "The gap of a halide in r²SCAN+rVV10 is typically 25 to 35% too narrow, by our tests."], "structure": {"cell": {"a": 9.07, "b": 12.563, "c": 9.943, "beta": 111.56}, "sites": [["Rb", "4e", 0, 0.3503, 0.25], ["Sr", "4a", 0, 0, 0], ["Cd", "4e", 0, 0.6808, 0.25], ["Cl", "4e", 0, 0.0982, 0.25], ["Cl", "8f", 0.1258, 0.2073, 0.6185], ["Cl", "8f", 0.1732, 0.4351, 0.9484]], "relaxed_in": "r²SCAN+rVV10", "starting_structure": "a calculated one from the Alexandria database"}, "values": {"refractive_index_at_long_wavelengths": 1.62, "electronic_permittivity": 2.61, "refractive_index_at_589_nm": 1.64, "refractive_index_at_589_nm_by_polarisation": {"nearly perpendicular to the bc plane": 1.62, "along b": 1.64, "at 7° from c": 1.65}, "birefringence_at_long_wavelengths": 0.022, "birefringence_at_589_nm": 0.023, "abbe_number": 42, "onset_of_direct_absorption_at_1_per_μm_eV": 5.58, "onset_above_band_gap_eV": 0.06, "onset_of_direct_absorption_at_10_per_μm_eV": 6.16, "direct_absorption_at_589_nm_per_μm": 0, "efficiency_of_an_ideal_solar_cell_0.5_μm_thick_by_direct_absorption_percent": 0.0}, "ground_state": {"method": "r²SCAN+rVV10", "program": "dft", "energy_above_hull_meV_per_atom": 95, "magnetic_order": "none"}, "notes_on_the_results": {"notes": ["Every transition is moved up by 0.87 eV, which makes the least direct gap 5.51 eV, as in HSE06. That is also its band gap.", "The transition across r²SCAN+rVV10's least direct gap, at Γ, is allowed: its Kane energy 2|p|²/m is 1.47 eV, as a mean over polarisations. Another strong transition lies only 0.12 eV higher, and isn't counted.", "Some polarisation reaches 1 per μm at 5.52 eV, and at 5.67 eV all of them do, a spread of 0.15 eV. The first polarisation lies at 49° from c and the last along b, 90° apart.", "Up to 13 eV, the mean ε₂, smoothed by 0.1 eV, has peaks of 1.7 at 6.8 eV, 3.6 at 8.8 eV and 3.3 at 11.3 eV."]}, "run_times": {"this_property": ["HSE06 single point with band energies (16 atoms, 12 k-points, bands at 4 k-points): 23 s on 16 vCPUs (Intel Xeon).", "r²SCAN+rVV10 single point with independent-particle optics (16 atoms, 36 k-points, 18-point k-mesh for the optics, 175 bands, k·p interpolation between the k-points): 1.7 min on 4 vCPUs (Intel Xeon).", "r²SCAN+rVV10 single point with independent-particle optics (16 atoms, 36 k-points, 1 k-point for the optics, 59 empty bands): 50 s on 4 vCPUs (Intel Xeon).", "Together these used 16 vCPU-minutes."]}}